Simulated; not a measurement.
{"formula": "Zr4CuAl", "space_group": "I422", "property": "orbital make-up of the electronic states", "method": {"name": "r²SCAN, with Löwdin's projections of the states", "program": "our DFT code", "known_error": "In our tests on 61 crystals, our DFT code and VASP agreed within 0.05 eV on a centre and 1 point on a share nine times in ten, but another choice of orbitals often changes a share by 10 to 60% of itself, and typically moves a centre by 0.1 eV, or by 0.3 for an early metal's d and 0.7 for a metal's p."}, "notes": ["Our DFT code projects the states on free atoms' orbitals, made orthogonal by Löwdin's method, and our own script averages over energy, so counts and shares are approximate.", "A shell's centre is the mean energy of the middle 80% of its filled states, over all its element's atoms, and its marks are the means around their 10% and 90% points. Its count includes its share of the bonds, so a formally empty shell has one too.", "Energies are from the Fermi level, and states are counted down to −12 eV, or −17 for Zr 4d and Al 3p. A shell may have gaps between its marks, so its centre is a mean and needn't be a level. Weight in a distant band can pull a mark far out, and the centre too.", "Densities of states are of both spins, and are converged to about 5%, except beside narrow peaks and in dips. Those at the Fermi level are averaged over about 0.1 eV, so beside a steep edge they take in its tail.", "The rest of the states lies in shells that aren't named, such as most elements' outer s, or in no orbital, as between the atoms. Most metals' empty p shells aren't projected on, so their neighbours' counts and shares take in part of that weight."], "structure": {"cell": {"a": 7.006, "c": 4.872}, "sites": [["Zr", "8j", 0.347, 0.847, 0.25], ["Cu", "2a", 0, 0, 0], ["Al", "2b", 0, 0, 0.5]], "relaxed_in": "r²SCAN", "starting_structure": "a calculated one from the Alexandria database"}, "values": {"filled_shells": {"Zr 4d": {"electrons_per_atom": 3.1, "centre_eV": -1.28, "lower_mark_eV": -3.5, "upper_mark_eV": -0.3}, "Cu 3d": {"electrons_per_atom": 9.6, "centre_eV": -3.46, "lower_mark_eV": -3.8, "upper_mark_eV": -2.6}, "Al 3p": {"electrons_per_atom": 2.6, "centre_eV": -2.26, "lower_mark_eV": -4.4, "upper_mark_eV": -0.4}}, "states_at_the_fermi_level_per_eV_per_atom": 0.68, "mean_states_per_eV_per_atom_in_ranges_from_the_fermi_level": {"−1.5 to 0 eV": 1.21, "−0.3 to 0 eV": 1.09, "0 to 0.3 eV": 0.73, "0 to 1.5 eV": 0.82}, "shares_at_the_fermi_level_percent": {"Zr 4d": 77, "Al 3p": 9, "Cu 3d": 2, "the rest": 12}, "states_at_the_fermi_level_per_eV_per_atom_of_its_element": {"Zr 4d": 0.78, "Cu 3d": 0.073, "Al 3p": 0.38}}, "ground_state": {"method": "r²SCAN", "program": "our DFT code", "energy_above_hull_meV_per_atom": 28, "magnetic_order": "none"}, "notes_on_the_results": {"notes": ["Within 1.5 eV of the Fermi level the density of states, per eV and atom and averaged over about 0.1 eV, is highest (1.48) at −0.75 eV. It stays above half of that from −1.63 to −0.08 eV, which reaches beyond those 1.5 eV. Within 1.5 eV of the Fermi level it is lowest (0.51) at +0.55 eV."]}, "run_times": {"this_property": ["Our DFT code, r²SCAN single point with density of states (6 atoms, 9×9×9 k-mesh, 16×16×16 k-mesh for the density of states): 19 s on 16 vCPUs (AMD EPYC)."]}}